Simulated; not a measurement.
{"formula": "RhZnGa4", "space_group": "I4/mcm", "property": "plasma frequency and Fermi velocity", "method": {"name": "r²SCAN", "program": "The DFT code and BoltzTraP2 26.3.1", "known_error": "In our tests on 28 metals, its plasma frequencies missed the measured ones by 13% in the median and were mostly too high, most of all in the magnets Fe and FeSn, at 1.7 and 2.6 times the measured."}, "notes": ["BoltzTraP2 interpolated the bands from 1800 irreducible k-points. The sums over the Fermi surface are at 300 K, without spin–orbit coupling. The plasma frequency is Drude's, unscreened. All electrons are taken to have one mean free path λ, which isn't calculated. Correlations that make electrons heavier are left out."], "structure": {"cell": {"a": 6.274, "c": 9.888}, "sites": [["Rh", "4a", 0, 0, 0.25], ["Zn", "4c", 0, 0, 0], ["Ga", "16l", 0.1509, 0.6509, 0.1401]], "relaxed_in": "r²SCAN", "starting_structure": "a calculated one from the Alexandria database"}, "values": {"plasma_frequency_eV": 5.09, "rms_fermi_velocity_1e5_m_per_s": 6.59, "resistivity_times_mean_free_path_1e-16_ohm_m2": 13.1, "lowest_plasma_frequency_eV": 4.96, "highest_plasma_frequency_eV": 5.35, "resistivity_times_mean_free_path_along_best_axis_1e-16_ohm_m2": 11.8, "resistivity_times_mean_free_path_along_worst_axis_1e-16_ohm_m2": 13.8}, "ground_state": {"method": "r²SCAN", "program": "dft", "energy_above_hull_meV_per_atom": 29, "magnetic_order": "none"}, "notes_on_the_results": {"notes": ["The plasma frequency is 4.96 eV in the ab plane and 5.35 along c, with a root mean square of 5.09. On their own k-mesh, these sums have 0.37 states per eV and atom at the Fermi level.", "The resistivity times λ is 13.8 × 10⁻¹⁶ Ω m² in the ab plane and 11.8 along c, with a harmonic mean of 13.1."]}, "run_times": {"this_property": ["r²SCAN single point with band energies (12 atoms, 245 k-points, bands at 50 k-points): 16 s on 4 vCPUs (AMD EPYC).", "r²SCAN single point with band energies, 8 runs (12 atoms, 245 k-points): from 10 s (bands at 114 k-points) to 56 s (bands at 1,800 k-points) on 16 vCPUs (AMD EPYC), summing to 3.1 min.", "BoltzTraP2, band interpolation and Boltzmann transport, 5 runs (12 atoms, 5 bands): from 5 s (50 irreducible k-points) to 29 s (1,800 irreducible k-points) on 4 vCPUs (Intel Xeon), summing to 56 s.", "Together these used 55 vCPU-minutes."]}}